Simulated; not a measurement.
{"material": "amorphous SiO₂/largely crystalline HfO₂ with an oxide layer of 75% Pr and 25% Zr", "family": "dipole layers between amorphous silica and largely crystalline hafnia", "design": {"dopant": "Zr", "codopant": "Pr", "share": 75}, "added_cations_1e14_per_cm2": {"Pr": 5.44, "Zr": 1.81}, "method": "Learned potentials made this structure. NEP89 quenched the two films, and PET-MAD relaxed them, and then, with every mass set to 25 u, melted the middle of the stack at 5000 K, held it at 3200 K for 4.5 ps, cooled it to 1400 K in 9 ps and then to 100 K, and relaxed it. r²SCAN in our DFT code at 500 eV (PAW, Γ point, dipole correction) then relaxed it for up to 12 steps, towards 0.12 eV/Å. Atoms tagged 0 stayed where the potentials put them, and those tagged 2 moved as one body. The undoped stacks' and crystalline oxides' values were calculated beforehand in our DFT code, with the same PAW files. A threshold shift is the vacuum step of a blank, which is the same stack with a layer of HfO₂, less this stack's. The learned potential is poor for open 4f shells, so it melted La in place of Pr, and only the DFT relaxation tells the two apart. There Pr is trivalent, with its 4f electrons held in the core, so their levels are left out of the gap.", "check_against_measurements": "This method missed its check: for six elements, differences between mean shifts were 0.32 V off, where 0.25 was allowed and predicting no change gives 0.44. That supports a large change's direction, and not its size. The other quantities are unchecked. No measured shift was compared for Pr. No measured shift was compared for Zr.", "limits": "There is no silicon channel, gate metal or fixed charge, and the layer was put at the interface by hand. The potentials have no explicit long-range electrostatics. PET-MAD's energies favour large dipoles more than r²SCAN's do, so it probably exaggerates differences between layers. The slab's free faces can set its gap. The melt's height is fixed by an assumed volume for each oxide, which the added thickness mostly repeats.", "note": "This is one small glass. Its step scatters from glass to glass by 0.6 to 1.2 V, depending on the layer, so only the mean of many is a prediction. A state's shares are as our DFT code divides it among the atoms, and another division would give other shares.", "caution": "Some of these results are doubtful; see the notes after them.", "zero_of_the_shifts": "The blank only adds HfO₂ to HfO₂, which should shift nothing, yet its vacuum step lies 0.26 ± 0.05 V from that of the stack with no layer, for an unknown cause. So the zero of these shifts is unsure by about that much, and those from the blank were mostly more negative than the measured ones.", "threshold_shift_of_all_cells_V": {"mean": -0.411, "standard_error": 0.062, "cells": 128, "mean_from_the_stack_with_no_layer": -0.146}, "r2SCAN": {"vacuum_step_hafnia_less_silica_eV": -0.742, "slab_gap_eV": 4.293, "highest_filled_state_shares": {"O": 0.95, "Si": 0.03, "Hf": 0.0, "Pr": 0.02, "Zr": 0.0}, "lowest_empty_state_shares": {"O": 0.43, "Si": 0.0, "Hf": 0.43, "Pr": 0.13, "Zr": 0.0}, "threshold_shift_V": -1.257, "largest_force_left_eV_per_angstrom": 0.086, "dopants": {"Pr": {"effective_coordination_number": 5.73, "oxygen_bond_angstrom": 2.434, "share_of_its_oxygens_on_Si": 0.45, "share_of_its_oxygens_on_Hf": 0.58}, "Zr": {"effective_coordination_number": 4.53, "oxygen_bond_angstrom": 2.033, "share_of_its_oxygens_on_Si": 0.25, "share_of_its_oxygens_on_Hf": 0.88}}, "Si_O_Si_bridges": 42, "oxygens_on_one_Si": 12, "O_O_bonds": 0}, "HSE06_on_that_structure": {"vacuum_step_hafnia_less_silica_eV": -0.846, "slab_gap_eV": 5.328}, "structure_from_the_learned_potentials": {"cell_angstrom": [10.5, 10.5, 29.0], "elements": "O O O O Si O O Si O O O Si O O Si O O Si O O O O O O O O O O Si O Si O Si O O Si O Si O O O O Si O Si O O Si O O Si Si Si O O Si O O O O O Si Si O Si Si O Si Si Si O O O O O O O O O O O Hf Hf O Hf Hf O O O O O O O O O O O O O Hf O Hf O Hf O O O Hf O O O O Hf O O O O O Hf O Hf O Hf Hf Hf Hf Hf Hf Hf Hf O O O Hf Hf O O Hf O O O Hf O Hf Pr Pr O O O O O O Zr O Pr O O Zr Pr O O Pr Pr O O", "tags": "101111010100111100110011010010011000100010010101010101110000000101001001112111112221212111222121222222121211122211112212112111112122122222221112111111111111111111111", "positions_angstrom": [[0.887, 1.748, 9.875], [8.316, 8.392, 5.272], [4.271, 5.255, 9.493], [10.173, 6.239, 14.027], [0.579, 3.026, 13.636], [5.452, 4.118, 11.467], [6.318, 6.711, 5.094], [5.257, 2.511, 11.322], [1.421, 1.264, 5.348], [6.67, 0.07, 9.967], [6.534, 1.057, 5.773], [5.37, 5.598, 5.785], [4.06, 9.871, 10.044], [5.287, 6.817, 11.5], [9.285, 7.349, 13.268], [0.046, 2.965, 12.081], [9.181, 1.003, 5.414], [1.27, 0.757, 8.645], [8.682, 8.357, 14.352], [8.977, 1.183, 10.85], [0.269, 9.429, 5.548], [5.67, 9.144, 5.58], [6.142, 6.775, 15.349], [3.221, 7.577, 8.723], [2.613, 5.385, 7.389], [8.045, 6.948, 12.177], [7.86, 4.992, 7.95], [8.038, 2.604, 7.13], [4.544, 5.478, 11.094], [3.978, 0.631, 5.548], [2.709, 4.539, 6.004], [9.274, 6.159, 9.91], [2.821, 8.77, 9.74], [3.137, 3.019, 6.302], [5.168, 0.045, 7.846], [8.206, 8.943, 8.173], [1.565, 9.765, 9.303], [0.126, 0.5, 5.931], [1.202, 4.577, 5.412], [2.591, 0.856, 7.718], [4.069, 2.095, 12.343], [9.595, 8.329, 7.594], [6.825, 8.054, 5.855], [3.174, 5.197, 11.911], [2.78, 1.459, 6.217], [6.673, 1.893, 11.792], [8.992, 4.563, 5.61], [8.917, 7.442, 10.813], [10.44, 6.802, 5.62], [7.471, 9.896, 12.376], [10.389, 5.257, 6.093], [1.229, 0.123, 14.851], [3.793, 6.082, 8.229], [5.181, 6.147, 17.664], [9.463, 3.592, 9.691], [7.506, 0.562, 11.317], [3.939, 5.173, 5.117], [8.042, 10.459, 7.607], [7.034, 8.044, 7.484], [0.086, 0.824, 7.544], [4.993, 6.322, 7.186], [9.786, 8.22, 5.979], [7.77, 4.099, 6.6], [8.377, 8.593, 9.789], [9.235, 4.966, 8.819], [5.199, 0.362, 9.4], [6.305, 4.276, 5.942], [5.329, 0.082, 6.223], [10.039, 2.394, 10.633], [7.97, 1.132, 6.495], [10.423, 5.112, 7.727], [2.504, 8.33, 11.247], [2.931, 1.961, 18.888], [1.125, 3.478, 16.743], [5.701, 7.049, 23.852], [3.126, 5.088, 18.903], [4.224, 10.497, 20.261], [4.671, 3.568, 20.373], [9.274, 10.469, 20.231], [9.405, 7.008, 20.058], [8.463, 1.797, 22.09], [1.743, 8.794, 23.478], [4.33, 0.046, 22.379], [8.875, 3.28, 17.838], [9.577, 3.547, 22.379], [9.209, 5.157, 18.881], [5.742, 5.292, 21.896], [1.325, 1.538, 13.873], [2.435, 0.253, 15.899], [10.476, 1.303, 18.36], [8.143, 7.043, 23.904], [2.891, 0.045, 23.903], [3.214, 5.296, 22.091], [10.15, 7.849, 11.884], [0.45, 7.047, 23.85], [7.184, 5.352, 18.874], [5.701, 3.545, 23.854], [0.493, 8.793, 21.893], [2.891, 3.545, 23.906], [1.743, 5.295, 23.478], [8.142, 0.044, 23.903], [6.995, 8.794, 23.48], [6.974, 1.689, 19.04], [1.743, 1.793, 23.479], [5.049, 3.198, 17.967], [0.491, 5.296, 21.892], [5.015, 0.331, 17.818], [4.569, 8.953, 18.877], [4.324, 7.075, 20.187], [3.214, 1.796, 22.09], [8.465, 8.794, 22.089], [8.463, 5.296, 22.088], [8.389, 8.721, 19.553], [10.291, 0.259, 15.592], [0.528, 5.621, 18.17], [4.252, 9.669, 13.834], [8.142, 3.547, 23.906], [5.741, 1.787, 21.896], [5.187, 5.351, 19.543], [0.491, 1.786, 21.894], [6.93, 5.616, 16.671], [6.439, 9.664, 15.535], [6.994, 1.793, 23.48], [4.444, 10.278, 15.788], [9.986, 2.144, 16.569], [3.909, 6.637, 16.065], [4.994, 1.753, 19.545], [0.365, 5.311, 15.959], [4.328, 3.546, 22.383], [8.875, 1.901, 19.489], [2.891, 7.045, 23.904], [5.742, 8.793, 21.896], [4.109, 8.516, 16.9], [9.58, 0.046, 22.377], [6.994, 5.295, 23.481], [3.214, 8.795, 22.089], [0.451, 3.547, 23.848], [4.329, 7.047, 22.38], [5.701, 0.046, 23.852], [0.45, 0.045, 23.85], [2.448, 8.794, 19.112], [2.973, 3.588, 17.688], [3.944, 6.561, 14.106], [9.58, 7.046, 22.377], [4.06, 3.933, 13.915], [1.773, 6.716, 19.82], [6.51, 8.596, 19.237], [8.806, 8.925, 17.656], [1.614, 4.233, 13.965], [3.68, 4.564, 16.064], [6.694, 3.897, 15.795], [1.823, 6.594, 15.857], [8.345, 9.682, 15.889], [4.949, 1.732, 15.413], [6.048, 8.128, 13.313], [9.929, 3.229, 14.782], [8.121, 1.198, 16.394], [6.34, 2.194, 16.722], [1.94, 6.855, 13.031], [1.375, 9.429, 13.793], [4.845, 1.892, 9.85], [2.857, 0.038, 12.307], [1.645, 0.328, 19.756], [9.488, 3.636, 20.264], [8.967, 5.765, 16.759]]}, "structure_after_r2SCAN": {"cell_angstrom": [10.5, 10.5, 29.0], "elements": "O O O O Si O O Si O O O Si O O Si O O Si O O O O O O O O O O Si O Si O Si O O Si O Si O O O O Si O Si O O Si O O Si Si Si O O Si O O O O O Si Si O Si Si O Si Si Si O O O O O O O O O O O Hf Hf O Hf Hf O O O O O O O O O O O O O Hf O Hf O Hf O O O Hf O O O O Hf O O O O O Hf O Hf O Hf Hf Hf Hf Hf Hf Hf Hf O O O Hf Hf O O Hf O O O Hf O Hf Pr Pr O O O O O O Zr O Pr O O Zr Pr O O Pr Pr O O", "tags": "101111010100111100110011010010011000100010010101010101110000000101001001112111112221212111222121222222121211122211112212112111112122122222221112111111111111111111111", "positions_angstrom": [[0.851, 1.722, 9.886], [8.316, 8.392, 5.272], [4.262, 5.194, 9.444], [9.971, 6.267, 13.879], [0.429, 3.154, 13.482], [5.333, 4.15, 11.502], [6.318, 6.711, 5.094], [5.156, 2.541, 11.282], [1.421, 1.264, 5.348], [6.623, 0.091, 9.991], [6.534, 1.057, 5.773], [5.37, 5.598, 5.785], [4.025, 9.901, 10.044], [5.185, 6.867, 11.35], [9.108, 7.422, 13.181], [-0.062, 3.12, 11.93], [9.181, 1.003, 5.414], [1.27, 0.757, 8.645], [8.51, 8.402, 14.27], [8.914, 1.203, 10.834], [0.269, 9.429, 5.548], [5.67, 9.144, 5.58], [6.012, 6.971, 15.135], [3.232, 7.578, 8.712], [2.613, 5.385, 7.389], [7.89, 7.015, 12.081], [7.86, 4.992, 7.95], [8.038, 2.604, 7.13], [4.452, 5.504, 11.038], [3.978, 0.631, 5.548], [2.709, 4.539, 6.004], [9.258, 6.159, 9.901], [2.823, 8.763, 9.729], [3.137, 3.019, 6.302], [5.168, 0.045, 7.846], [8.206, 8.943, 8.173], [1.566, 9.773, 9.299], [0.126, 0.5, 5.931], [1.202, 4.577, 5.412], [2.591, 0.856, 7.718], [3.92, 2.098, 12.224], [9.595, 8.329, 7.594], [6.825, 8.054, 5.855], [3.043, 5.247, 11.781], [2.78, 1.459, 6.217], [6.588, 1.965, 11.763], [8.992, 4.563, 5.61], [8.829, 7.446, 10.766], [10.44, 6.802, 5.62], [7.393, 10.0, 12.425], [10.389, 5.257, 6.093], [0.949, 0.238, 14.659], [3.793, 6.082, 8.229], [4.877, 6.243, 17.377], [9.412, 3.55, 9.586], [7.433, 0.63, 11.335], [3.939, 5.173, 5.117], [8.042, 10.459, 7.607], [7.034, 8.044, 7.484], [0.086, 0.824, 7.544], [4.993, 6.322, 7.186], [9.786, 8.22, 5.979], [7.77, 4.099, 6.6], [8.318, 8.612, 9.769], [9.235, 4.966, 8.819], [5.169, 0.391, 9.395], [6.305, 4.276, 5.942], [5.329, 0.082, 6.223], [9.971, 2.398, 10.567], [7.97, 1.132, 6.495], [10.423, 5.112, 7.727], [2.439, 8.334, 11.212], [2.593, 2.09, 18.628], [0.778, 3.639, 16.572], [5.323, 7.213, 23.545], [2.783, 5.264, 18.632], [3.847, 10.646, 19.975], [4.31, 3.727, 20.074], [8.931, 10.624, 19.94], [9.066, 7.172, 19.781], [8.085, 1.961, 21.782], [1.365, 8.958, 23.171], [3.952, 0.21, 22.072], [8.482, 3.424, 17.566], [9.199, 3.711, 22.072], [8.864, 5.322, 18.618], [5.364, 5.456, 21.589], [1.126, 1.643, 13.681], [2.141, 0.353, 15.72], [10.143, 1.48, 18.106], [7.765, 7.207, 23.597], [2.513, 0.209, 23.596], [2.836, 5.46, 21.783], [10.033, 7.893, 11.827], [0.072, 7.211, 23.543], [6.861, 5.529, 18.634], [5.323, 3.709, 23.546], [0.115, 8.957, 21.586], [2.513, 3.709, 23.599], [1.365, 5.459, 23.171], [7.764, 0.208, 23.595], [6.617, 8.958, 23.172], [6.626, 1.821, 18.771], [1.365, 1.957, 23.171], [4.725, 3.335, 17.696], [0.113, 5.46, 21.585], [4.695, 0.481, 17.55], [4.209, 9.102, 18.622], [3.964, 7.241, 19.89], [2.836, 1.96, 21.782], [8.087, 8.958, 21.782], [8.085, 5.46, 21.781], [8.032, 8.878, 19.283], [9.992, 0.426, 15.346], [0.195, 5.83, 17.918], [4.0, 9.727, 13.62], [7.764, 3.711, 23.599], [5.363, 1.951, 21.589], [4.856, 5.508, 19.266], [0.113, 1.95, 21.587], [6.616, 5.705, 16.403], [6.152, 9.847, 15.292], [6.616, 1.957, 23.173], [4.144, 10.38, 15.542], [9.641, 2.302, 16.319], [3.576, 6.753, 15.85], [4.646, 1.896, 19.266], [0.089, 5.47, 15.785], [3.95, 3.71, 22.075], [8.518, 2.059, 19.21], [2.513, 7.209, 23.596], [5.364, 8.957, 21.589], [3.82, 8.637, 16.653], [9.202, 0.21, 22.07], [6.616, 5.459, 23.173], [2.836, 8.959, 21.782], [0.073, 3.711, 23.541], [3.951, 7.211, 22.072], [5.323, 0.21, 23.545], [0.072, 0.209, 23.543], [2.073, 8.942, 18.824], [2.635, 3.731, 17.465], [3.794, 6.647, 13.928], [9.202, 7.21, 22.07], [3.926, 3.973, 13.796], [1.421, 6.876, 19.582], [6.158, 8.733, 18.954], [8.504, 9.098, 17.415], [1.472, 4.338, 13.804], [3.32, 4.699, 15.864], [6.224, 4.028, 15.449], [1.547, 6.78, 15.581], [8.057, 9.84, 15.636], [4.583, 1.864, 15.153], [5.83, 8.223, 13.16], [9.712, 3.366, 14.544], [7.8, 1.362, 16.122], [5.994, 2.31, 16.453], [1.739, 6.836, 12.905], [1.1, 9.54, 13.611], [4.82, 1.937, 9.781], [2.576, 0.12, 12.134], [1.272, 0.473, 19.488], [9.123, 3.798, 19.975], [8.651, 5.84, 16.507]]}, "notes_on_the_results": {"known_limit": "Where our DFT code holds a lanthanide's 4f shell in the core, it uses pslibrary's PAW files with an added f projector. That projector was set by agreement with VASP, so a repeat in VASP isn't wholly independent. "}, "run_times": ["melt and quench of 2 cells with the learned potential PET-MAD, 64 runs (165 atoms): 2,134 to 5,197 s each on 4 vCPUs (AMD EPYC, Intel Xeon).", "r²SCAN relaxation in our DFT code, 128 runs (165 atoms): 143 to 984 s each on 16 vCPUs (AMD EPYC, Intel Xeon).", "HSE06 single point in our DFT code, 4 runs (165 atoms): 661 to 1,002 s each on 16 vCPUs (AMD EPYC, Intel Xeon)."]}